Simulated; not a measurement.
{"formula": "SrSn(PO4)2", "space_group": "C2/c", "property": "surface energy and band edges", "of": {"face": "(2 0 -1)", "terminations": ["half a plane of Sr, with O at 0.15 Å beneath it as cut", "half a plane of Sr, with O at 0.15 Å beneath it as cut"]}, "method": {"name": "r²SCAN on a slab, with HSE06 for the band edges that are marked so", "program": "dft", "known_error": "In our tests on ten faces, ionisation energies were on average 0.4 eV off in HSE06 and 0.8 in r²SCAN, and up to 1.1 and 1.7 too low (MgO), and seven faces' affinities 0.3 and 0.4 eV off on average, and up to 0.9 and 1.2; the surface energy is untested."}, "notes": ["The band edges are the crystal's own, and leave out the face's states in the gap, which either side may hold.", "The cut leaves half of one plane on each side, and a face that ends in a whole plane can have very different values.", "The cut breaks 8.7 Sr–O (2.61 to 2.74 Å) and 4.4 Sn–O (2.00 Å) bonds per nm², for the two new faces together.", "The slab's two sides end in the same planes, but their atoms may lie differently, so its energy and stress are their means, and any pair of numbers has one for each.", "The slab is bare and stoichiometric. A learned potential (PET-OMat) chose its cut and starting positions, from which r²SCAN relaxed it, with its middle held. A reconstruction may have been missed.", "The values leave out spin–orbit coupling.", "The remaining notes are on the crystal's structure and ground state.", "The gap in r²SCAN is typically 20 to 30% too narrow, by our tests."], "caution": "Some of these results are doubtful; see the notes after them.", "structure": {"cell": {"a": 16.746, "b": 5.24, "c": 8.133, "beta": 115.98}, "sites": [["Sr", "4e", 0, 0.6796, 0.25], ["Sn", "4c", 0.25, 0.25, 0], ["P", "8f", 0.1416, 0.2383, 0.258], ["O", "8f", 0.0513, 0.2801, 0.1012], ["O", "8f", 0.1416, 0.0197, 0.8544], ["O", "8f", 0.1584, 0.459, 0.3983], ["O", "8f", 0.2209, 0.2297, 0.2127]], "relaxed_in": "r²SCAN", "starting_structure": "a measured one from the Crystallography Open Database", "slab": {"atoms": 144, "thickness_A": 21.0, "surface_cell": {"a": 9.14, "b": 10.48, "gamma": 106.7}}}, "values": {"mean_surface_energy_J_per_m2": 0.87, "ionisation_energy_eV": [7.85, 7.92], "electron_affinity_eV": [3.17, 3.24], "ionisation_energy_hse06_eV": [8.69, 8.76], "electron_affinity_hse06_eV": [2.86, 2.93], "filled_surface_states_above_valence_top_eV": 0.8, "empty_surface_states_below_conduction_bottom_eV": 0.94, "mean_tensile_surface_stress_averaged_over_directions_N_per_m": 0.5, "outer_atoms_move_out_from_slab_middle_A": [{"Sr": -0.84}, {"Sr": -0.9}]}, "ground_state": {"method": "r²SCAN", "program": "dft", "energy_above_hull_meV_per_atom": 0, "magnetic_order": "none"}, "notes_on_the_results": {"notes": ["Relaxing moves O atoms by up to 1.4 Å, so the values are of a face that has rearranged, and may no longer end as it was cut.", "The surface stress isn't converged with thickness: a thinner slab gives 1.0 N/m.", "Another cut of this face gives 0.92 J/m²."]}, "run_times": {"this_property": ["The learned potential PET-OMat, first guess at the structure, which DFT may not use (24 atoms): 12 s on 4 vCPUs (AMD EPYC).", "The learned potential PET-OMat, screening and relaxations of candidate slabs, 4 runs: from 6.0 min (at most 128 atoms, 1 face) to 25 min (at most 128 atoms, 14 faces) on 16 vCPUs, summing to 44 min.", "r²SCAN relaxation in a fixed cell, 8 runs (4 k-points, cell with vacuum): from 57 s (96 atoms, 5 steps) to 2.8 min (144 atoms, 6 steps) on 16 vCPUs (AMD EPYC), summing to 15 min.", "r²SCAN single point, 16 runs: from 12 s (48 atoms, 24 k-points) to 2.2 min (144 atoms, 8 k-points, cell with vacuum) on 16 vCPUs (AMD EPYC), summing to 14 min.", "r²SCAN single point (24 atoms, 54 k-points): 30 s on 4 vCPUs (AMD EPYC).", "r²SCAN single point with band energies, 4 runs (144 atoms, cell with vacuum): from 2.5 min (6 k-points, bands at 14 k-points) to 5.2 min (8 k-points, bands at 18 k-points) on 16 vCPUs (AMD EPYC), summing to 14 min.", "r²SCAN single point with band energies, 2 runs (24 atoms, bands at 1 k-point): 10 s (16 k-points) and 13 s (36 k-points) on 4 vCPUs (AMD EPYC).", "HSE06 single point (24 atoms, 16 k-points): 12 s on 16 vCPUs (AMD EPYC).", "HSE06 single point, 4 runs (96 atoms, cell with vacuum): from 21 min (3 k-points) to 2.4 h (4 k-points) on 32 vCPUs (AMD EPYC), summing to 5.4 h.", "Together these used 197 vCPU-hours.", "These runs were for 4 cuts of its faces together."]}}